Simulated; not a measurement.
{"formula": "NaCuZrS3", "space_group": "Cmcm", "property": "effective masses", "method": {"name": "r²SCAN without spin–orbit coupling or phonons, as the bare bands' conductivity masses, averaged over each edge's carriers at 300 K", "program": "The DFT code and BoltzTraP2 26.3.1"}, "notes": ["A carrier's mass is the harmonic mean over directions.", "The distance to the next band is the least at one k-point, among the states within 0.1 eV of the edge.", "Values are capped at 50 mₑ. A heavier mass is only rough, and the interpolation's noise can make it far too light.", "Coordinates of k are in the reciprocal axes of the conventional cell.", "The remaining notes are on the crystal's structure and ground state.", "r²SCAN puts Cu's and Ag's filled d levels too high, so such a compound's gap is typically 0.6 to 1.1 eV too narrow, and can close."], "caution": "Some of these results are doubtful; see the notes after them.", "values": {"electron_mass_mₑ": 0.82, "electron_masses_by_direction_mₑ": {"along a": 0.31, "along b": 3.6, "along c": 6.0}, "electron_density_of_states_mass_mₑ": 1.6, "effective_density_of_conduction_states_at_300_K_per_cm3": 5.3e+19, "conduction_bottom_at": "zone-boundary point k = (0, 1, 0)", "distance_to_the_next_conduction_band_eV": 0.0, "hole_mass_mₑ": 0.68, "hole_masses_by_direction_mₑ": {"along a": 0.3, "along c": 0.98, "along b": "over 50"}, "hole_density_of_states_mass_mₑ": 1.7, "effective_density_of_valence_states_at_300_K_per_cm3": 5.5e+19, "valence_top_at": "Γ", "distance_to_the_next_valence_band_eV": 0.21}, "structure": {"cell": {"a": 3.704, "b": 12.969, "c": 9.782}, "sites": [["Na", "4c", 0, 0.2501, 0.25], ["Cu", "4c", 0, 0.5302, 0.25], ["Zr", "4a", 0, 0, 0], ["S", "4c", 0, 0.9229, 0.25], ["S", "8f", 0, 0.3693, 0.5604]], "relaxed_in": "r²SCAN", "starting_structure": "a calculated one from the Materials Project"}, "ground_state": {"method": "r²SCAN", "program": "dft", "energy_above_hull_meV_per_atom": 0, "magnetic_order": "none"}, "notes_on_the_results": {"notes": ["Holes, whose edge lies at Γ: 0.30 mₑ along a, 0.98 along c and 59 along b, with a harmonic mean of 0.68. Their density-of-states mass, with all bands and valleys, is 1.70 mₑ. At the edge's own wavevector, the next band lies 0.27 eV lower. Among the states within 0.1 eV of the edge, that vertical distance falls to about 0.21 eV.", "The gap of these bands, 0.79 eV, is well under HSE06's with spin–orbit coupling, 1.40, so a light band's mass is probably too light."], "on_the_method": {"known_error": "These bands' gap is far from HSE06's, which our tests don't cover, and a light band's mass can then be off by a factor of two or more."}}, "run_times": {"this_property": ["r²SCAN single point with band energies, 5 runs (12 atoms, 120 k-points): from 9 s (bands at 66 k-points) to 18 s (bands at 320 k-points) on 16 vCPUs (AMD EPYC), summing to 64 s.", "r²SCAN single point with band energies (12 atoms, 120 k-points, bands at 51 k-points): 19 s on 4 vCPUs (AMD EPYC).", "BoltzTraP2, band interpolation and Boltzmann transport (12 atoms, 5 bands, 483 irreducible k-points): 19 s on 4 vCPUs (Intel Xeon).", "Together these used 20 vCPU-minutes."]}}